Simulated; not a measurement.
{"material": "amorphous Fe₆₆B₂₄Ta₁₀", "nominal_atomic_percent": {"B": 24.0, "Fe": 66.0, "Ta": 10.0}, "how_its_cells_were_made": "The learned potential PET-OMat-S 1.0 cooled 4 melts of about 100 atoms (starting temperature 3400 to 3800 K) at 93 to 100 K/ps, with its pressure corrected to DFT's, to 45% of their starting temperature, and then to 300 K in a few ps. VASP, in r²SCAN at one k-point, with collinear spin from a ferromagnetic start, then relaxed each glass's atoms and volume at 0 K. So fast a quench leaves more disorder than a real glass has, and the composition may really crystallise or unmix.", "cell": "Number 2 of 2. One cell's values scatter about the glass's.", "atoms_in_the_cell": {"B": 24, "Fe": 66, "Ta": 10}, "structure": {"method": "A learned potential's quench, relaxed in r²SCAN by VASP.", "cubic_cell_side_angstrom": 10.286, "positions_angstrom": {"B": [[3.26, 3.13, 5.72], [1.37, 4.77, 9.41], [3.61, 6.34, 4.52], [6.28, 6.54, 8.5], [3.95, 0.57, 7.54], [9.54, 9.37, 3.83], [1.37, 1.72, 2.11], [1.08, 9.22, 3.63], [7.01, 7.1, 3.67], [5.87, 2.77, 9.08], [8.75, 0.21, 2.7], [7.76, 1.78, 1.52], [3.9, 0.81, 1.08], [9.84, 7.29, 6.33], [2.86, 4.08, 9.93], [6.84, 8.15, 0.77], [0.36, 1.42, 9.53], [7.99, 10.2, 8.73], [2.47, 8.07, 8.13], [7.72, 0.84, 7.24], [2.18, 10.29, 4.75], [6.58, 7.53, 7.0], [3.12, 6.88, 0.73], [4.79, 10.19, 2.26]], "Fe": [[8.37, 8.9, 7.08], [0.93, 3.08, 0.36], [1.81, 0.38, 0.49], [4.02, 5.11, 6.07], [9.83, 5.32, 5.51], [1.79, 1.47, 6.33], [1.51, 4.11, 5.51], [3.04, 9.26, 6.44], [9.87, 9.86, 9.65], [7.87, 10.05, 0.68], [8.64, 3.83, 1.41], [0.03, 9.29, 1.74], [8.5, 2.22, 3.44], [0.51, 9.31, 5.71], [10.03, 6.3, 1.79], [9.67, 5.0, 9.95], [6.0, 0.75, 8.46], [2.86, 6.23, 9.15], [7.68, 3.94, 5.15], [8.81, 0.44, 5.31], [4.75, 4.67, 8.69], [4.59, 2.68, 7.22], [5.54, 9.78, 0.39], [8.27, 8.24, 2.47], [1.73, 7.71, 2.17], [9.81, 2.63, 5.55], [4.6, 1.76, 3.14], [3.03, 2.74, 1.54], [7.86, 6.68, 5.47], [1.39, 8.01, 10.11], [6.27, 5.32, 6.78], [8.35, 6.65, 7.82], [4.46, 4.85, 0.9], [6.94, 2.93, 7.28], [8.66, 4.35, 7.51], [0.39, 5.8, 7.89], [5.71, 8.26, 2.54], [3.56, 8.83, 1.25], [2.69, 0.18, 2.75], [6.62, 8.6, 8.88], [2.77, 8.23, 4.25], [4.01, 6.61, 2.54], [6.87, 6.17, 1.71], [10.15, 7.46, 4.13], [1.91, 5.28, 1.19], [3.97, 1.12, 5.55], [2.6, 4.17, 7.66], [5.21, 7.47, 5.23], [5.18, 7.04, 10.27], [2.2, 2.13, 4.08], [0.29, 0.88, 3.68], [9.78, 0.67, 7.54], [9.81, 1.43, 1.29], [5.53, 9.44, 6.7], [1.6, 5.89, 3.74], [5.77, 5.54, 4.02], [0.42, 8.31, 7.94], [1.78, 0.03, 8.35], [5.31, 3.41, 5.12], [4.69, 9.66, 4.25], [5.8, 1.89, 0.71], [6.71, 0.44, 2.82], [4.48, 7.26, 7.67], [8.45, 5.4, 3.35], [3.9, 9.28, 9.0], [7.29, 8.96, 4.66]], "Ta": [[3.58, 1.95, 9.38], [3.45, 4.23, 3.49], [0.4, 3.1, 7.98], [6.51, 1.29, 5.23], [8.28, 2.1, 9.5], [8.83, 7.53, 10.12], [7.06, 4.75, 9.72], [6.44, 3.45, 2.66], [1.97, 6.79, 6.23], [0.39, 3.67, 3.04]]}}, "density": {"method": "The volume that VASP's r²SCAN gave after the learned potential's quench.", "known_error": "Against 31 measured amorphous metals it was 3% high on average, and its root-mean-square error in a change was 9%.", "g_per_cm3": 8.78}}